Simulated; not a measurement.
{"formula": "ZnGa2SeS3", "space_group": "P1", "property": "effective masses", "method": {"name": "r²SCAN without spin–orbit coupling or phonons, as the bare bands' conductivity masses, averaged over each edge's carriers at 300 K", "program": "The DFT code and BoltzTraP2 26.3.1", "known_error": "In our tests against HSE06 with spin–orbit coupling, r²SCAN's mean masses were 8% off for the electrons of 12 semiconductors and 13% off for the holes of nine, which were mostly too light."}, "notes": ["A carrier's mass is the harmonic mean over directions.", "The distance to the next band is the least at one k-point, among the states within 0.1 eV of the edge.", "The remaining notes are on the crystal's structure and ground state.", "The gap in r²SCAN is typically 20 to 30% too narrow, by our tests."], "values": {"electron_mass_mₑ": 0.24, "electron_masses_by_direction_mₑ": {"at 17° from [10−1]": 0.22, "at 23° from [1−10]": 0.23, "at 16° from the normal to the ab plane": 0.28}, "electron_density_of_states_mass_mₑ": 0.23, "effective_density_of_conduction_states_at_300_K_per_cm3": 2.8e+18, "conduction_bottom_at": "Γ", "distance_to_the_next_conduction_band_eV": 0.82, "hole_mass_mₑ": 0.79, "hole_masses_by_direction_mₑ": {"at 20° from c": 0.33, "at 21° from the normal to the bc plane": 2.4, "at 25° from [1−10]": 2.7}, "hole_density_of_states_mass_mₑ": 1.5, "effective_density_of_valence_states_at_300_K_per_cm3": 4.7e+19, "valence_top_at": "Γ", "distance_to_the_next_valence_band_eV": 0.05}, "structure": {"cell": {"a": 5.367, "b": 5.395, "c": 6.439, "alpha": 113.85, "beta": 113.92, "gamma": 90.7}, "sites": [["Zn", "1a", 0, 0, 0], ["Ga", "1a", 0.5099, 0.4934, 0.0032], ["Ga", "1a", 0.7643, 0.2554, 0.5097], ["Se", "1a", 0.3805, 0.8648, 0.2775], ["S", "1a", 0.1361, 0.1239, 0.7465], ["S", "1a", 0.6237, 0.6164, 0.7463], ["S", "1a", 0.8846, 0.3821, 0.2589]], "relaxed_in": "r²SCAN", "starting_structure": "a calculated one from the Open Quantum Materials Database"}, "ground_state": {"method": "r²SCAN", "program": "dft", "energy_above_hull_meV_per_atom": 4, "magnetic_order": "none"}, "run_times": {"this_property": ["r²SCAN single point with band energies, 5 runs (7 atoms, 72 k-points): from 9 s (bands at 267 k-points) to 15 s (bands at 303 k-points) on 16 vCPUs (AMD EPYC), summing to 55 s.", "BoltzTraP2, band interpolation and Boltzmann transport (7 atoms, 4 bands, 739 irreducible k-points): 14 s on 4 vCPUs (Intel Xeon).", "Together these used 16 vCPU-minutes."]}}